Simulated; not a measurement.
{"formula": "La2ScPd4Ga3", "space_group": "P-4m2", "property": "Bader charges", "method": {"name": "r²SCAN, with Bader's analysis of the density", "program": "our DFT code", "known_error": "In our tests on over 100 crystals, our DFT code's and VASP's mean charges of an element differed by 0.01 e in the median, and by about 0.3 e at most, in perchlorates, where our DFT code's match a calculation with all the electrons."}, "notes": ["Sites are numbered by element in the order of the structure's list, and are given only where an element's atoms differ by 0.05 e or more.", "A Bader charge is not an oxidation state: in a salt it's usually smaller, and in an alloy it also counts how the atoms share the space.", "Our own script averages the atoms' charges, and gives any maximum of the density on a bond between two like atoms of a non-metal or metalloid to those atoms.", "Electrons between the atoms, as in an electride, count as an atom's unless the density has a maximum there."], "values": {"mean_charges_e": {"La": 1.54, "Sc": 1.47, "Pd": -1.09, "Ga": -0.06}, "charges_of_unlike_sites_e": {"Pd1": -0.76, "Pd2": -0.76, "Pd3": -1.42, "Ga1": -0.36, "Ga2": 0.09}, "mean_basin_volumes_Å3": {"La": 22.6, "Sc": 12.1, "Pd": 23.1, "Ga": 17.5}}, "structure": {"cell": {"a": 4.281, "c": 11.037}, "sites": [["La", "2g", 0, 0.5, 0.2634], ["Sc", "1a", 0, 0, 0], ["Pd", "1c", 0.5, 0.5, 0.5], ["Pd", "1d", 0, 0, 0.5], ["Pd", "2g", 0, 0.5, 0.8527], ["Ga", "1b", 0.5, 0.5, 0], ["Ga", "2g", 0, 0.5, 0.622]], "relaxed_in": "r²SCAN", "starting_structure": "a calculated one from the Alexandria database"}, "ground_state": {"method": "r²SCAN", "program": "our DFT code", "energy_above_hull_meV_per_atom": 31, "magnetic_order": "none"}, "run_times": {"this_property": ["Our DFT code, r²SCAN single point with Bader charges (10 atoms, 432 k-points): 46 s on 4 vCPUs (AMD EPYC)."]}}